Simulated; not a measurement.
{"formula": "Pb3CdCl8", "space_group": "C222", "property": "refractive index and optical absorption", "method": {"name": "r²SCAN with spin–orbit coupling, by independent particles, with the shift that would give HSE06's gap without the coupling, and without excitons, local fields or phonons", "program": "dft", "known_error": "In our tests it missed 15 measured gaps of compounds of Tl, Pb or Bi by 0.4 eV on average, mostly too low, and eight refractive indices were 4% too high."}, "notes": ["Each transition is smeared by 0.1 eV, which limits how well an onset is placed.", "In our tests on five halides of Tl or Pb, HSE06's gap with the coupling was 0.4 to 1.0 eV narrower than the measured one.", "The remaining notes are on the crystal's structure and ground state.", "Without spin–orbit coupling, the gap in r²SCAN+rVV10 of a halide of Tl or Pb is typically about 10% too narrow.", "With spin–orbit coupling a gap in r²SCAN+rVV10 is usually too narrow, so it needn't be nearer the real one than the gap without."], "values": {"refractive_index_at_long_wavelengths": 2.01, "electronic_permittivity": 4.03, "refractive_index_at_589_nm": 2.12, "refractive_index_at_589_nm_by_polarisation": {"along a": 2.13, "along b": 2.04, "along c": 2.2}, "birefringence_at_long_wavelengths": 0.099, "birefringence_at_589_nm": 0.16, "abbe_number": null, "onset_of_direct_absorption_at_1_per_μm_eV": 2.74, "onset_above_band_gap_eV": 0.01, "onset_of_direct_absorption_at_10_per_μm_eV": 3.94, "direct_absorption_at_589_nm_per_μm": 0, "efficiency_of_an_ideal_solar_cell_0.5_μm_thick_by_direct_absorption_percent": 7.9}, "structure": {"cell": {"a": 7.905, "b": 11.919, "c": 8.231}, "sites": [["Pb", "2a", 0, 0, 0], ["Pb", "4k", 0.25, 0.25, 0.7451], ["Cd", "2d", 0, 0, 0.5], ["Cl", "4g", 0, 0.2426, 0], ["Cl", "4h", 0, 0.2209, 0.5], ["Cl", "8l", 0.2364, 0.007, 0.7295]], "relaxed_in": "r²SCAN+rVV10", "starting_structure": "a calculated one from the Alexandria database"}, "ground_state": {"method": "r²SCAN+rVV10", "program": "dft", "energy_above_hull_meV_per_atom": 94, "magnetic_order": "none"}, "notes_on_the_results": {"notes": ["Every transition is moved up by 0.41 eV, which without the coupling would make the least direct gap 3.61 eV, as in HSE06. The coupling narrows r²SCAN's least direct gap by 0.87 eV, to 2.33 eV, which the shift makes 2.74 eV. It narrows r²SCAN's band gap by 0.88 eV, and the same change turns the 3.61 eV in HSE06 into 2.73 eV.", "Some polarisation reaches 1 per μm at 2.74 eV, and at 3.21 eV all of them do, a spread of 0.47 eV. By axis, it is first reached at 2.74 eV along a, 3.21 eV along b and 2.74 eV along c.", "Up to 10 eV, the mean ε₂, smoothed by 0.1 eV, has peaks of 0.95 at 3.3 eV, 3.8 at 4.4 eV, 5.0 at 5.6 eV and 4.7 at 6.6 eV.", "The mean index rises by 0.1356 from 656 to 486 nm, for an Abbe number of 8.3, which doesn't count, since the crystal absorbs at or near those wavelengths.", "Sunlight (AM1.5G) offers 3.7 mA/cm² above the band gap of 2.73 eV, of which a film 500 nm thick on a mirror, with no reflection at its front, absorbs 3.5. With only the radiative loss of a perfect absorber with that gap, a film's efficiency would be 7.9%.", "Without the coupling, by the same functional and shift, absorption would reach 1 per μm at 3.62 eV, which is 0.01 eV above its band gap of 3.61 eV; the spread between polarisations would be 0.72 eV; the index at 589 nm would be 2.03; the Abbe number would be 16.9; a film's efficiency would be 0.8%."]}, "run_times": {"this_property": ["r²SCAN single point, 2 runs (12 atoms): 18 s (36 k-points) and 48 s (128 k-points) on 4 vCPUs (Intel Xeon).", "r²SCAN single point with band energies (12 atoms, 36 k-points, bands at 54 k-points): 17 s on 16 vCPUs (Intel Xeon).", "r²SCAN single point with band energies (12 atoms, 36 k-points, bands at 9 k-points): 25 s on 4 vCPUs (Intel Xeon).", "HSE06 single point with band energies (12 atoms, 3×3×3 k-mesh, bands at 2 k-points): 27 s on 16 vCPUs (Intel Xeon).", "r²SCAN+SOC single point with band energies (12 atoms, 36 k-points, with a search for the band edges over many further k-points): 25 s on 16 vCPUs (Intel Xeon).", "r²SCAN+SOC single point with independent-particle optics (12 atoms, 48 k-points, 1,296-point k-mesh for the optics, 254 bands): 15 min on 16 vCPUs (Intel Xeon).", "r²SCAN single point with independent-particle optics (12 atoms, 48 k-points, 1,296-point k-mesh for the optics, 127 bands): 1.9 min on 16 vCPUs (Intel Xeon).", "r²SCAN single point with independent-particle optics (12 atoms, 48 k-points, 127 bands, k·p interpolation between the k-points): 2.4 min on 4 vCPUs (Intel Xeon).", "Together these used 5.1 vCPU-hours."]}}